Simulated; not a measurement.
{"formula": "Y7Rh2Pd2", "space_group": "Imm2", "property": "Bader charges", "method": {"name": "r²SCAN, with Bader's analysis of the density", "program": "our DFT code", "known_error": "In our tests on over 100 crystals, our DFT code's and VASP's mean charges of an element differed by 0.01 e in the median, and by about 0.3 e at most, in perchlorates, where our DFT code's match a calculation with all the electrons."}, "notes": ["Sites are numbered by element in the order of the structure's list, and are given only where an element's atoms differ by 0.05 e or more.", "A Bader charge is not an oxidation state: in a salt it's usually smaller, and in an alloy it also counts how the atoms share the space.", "Our own script averages the atoms' charges, and gives any maximum of the density on a bond between two like atoms of a non-metal or metalloid to those atoms.", "Electrons between the atoms, as in an electride, count as an atom's unless the density has a maximum there.", "The remaining notes are on the crystal's structure and ground state.", "r²SCAN can give a metal moments that are too large, or that the real one lacks, and can choose the wrong order."], "caution": "The crystal's structure or ground state is in some doubt; see the notes after the results.", "values": {"mean_charges_e": {"Y": 1.39, "Rh": -2.72, "Pd": -2.16}, "charges_of_unlike_sites_e": {"Y1": 1.25, "Y2": 1.5, "Y3": 1.32, "Y4": 1.44, "Pd1": -2.08, "Pd2": -2.24}, "mean_basin_volumes_Å3": {"Y": 18.9, "Rh": 36.9, "Pd": 34.7}}, "structure": {"cell": {"a": 3.839, "b": 15.24, "c": 9.413}, "sites": [["Y", "2a", 0, 0, 0], ["Y", "4d", 0, 0.1171, 0.3894], ["Y", "4d", 0, 0.3091, 0.5976], ["Y", "4d", 0, 0.3726, 0.2365], ["Rh", "4d", 0, 0.2392, 0.8914], ["Pd", "2a", 0, 0, 0.635], ["Pd", "2b", 0, 0.5, 0.7265]], "relaxed_in": "r²SCAN", "starting_structure": "a calculated one from the Alexandria database"}, "ground_state": {"method": "r²SCAN", "program": "our DFT code", "energy_above_hull_meV_per_atom": 49, "magnetic_order": "ferromagnetic", "kind_of_order_is_decided_in_this_method": false}, "notes_on_the_results": {"notes": ["The remaining notes are on the crystal's structure and ground state.", "The magnetic order is undecided, since a rougher run with opposed spins, which are slight within the atomic spheres, ended near or below parallel spins and wasn't followed up."]}, "run_times": {"this_property": ["Our DFT code, r²SCAN single point with Bader charges (11 atoms, 320 k-points, spin-polarised): 1.7 min on 16 vCPUs (AMD EPYC)."]}}